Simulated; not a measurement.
{"formula": "Y4Mg3Ir", "space_group": "P4/mmm", "property": "Bader charges", "method": {"name": "r²SCAN, with Bader's analysis of the density", "program": "our DFT code", "known_error": "In our tests on over 100 crystals, our DFT code's and VASP's mean charges of an element differed by 0.01 e in the median, and by about 0.3 e at most, in perchlorates, where our DFT code's match a calculation with all the electrons."}, "notes": ["Sites are numbered by element in the order of the structure's list, and are given only where an element's atoms differ by 0.05 e or more.", "A Bader charge is not an oxidation state: in a salt it's usually smaller, and in an alloy it also counts how the atoms share the space.", "Our own script averages the atoms' charges, and gives any maximum of the density on a bond between two like atoms of a non-metal or metalloid to those atoms.", "Electrons between the atoms, as in an electride, count as an atom's unless the density has a maximum there.", "The values leave out spin–orbit coupling."], "caution": "The crystal's structure or ground state is in some doubt; see the notes after the results.", "structure": {"cell": {"a": 3.595, "c": 15.799}, "sites": [["Y", "2g", 0, 0, 0.1312], ["Y", "2g", 0, 0, 0.3997], ["Mg", "1c", 0.5, 0.5, 0], ["Mg", "2h", 0.5, 0.5, 0.2618], ["Ir", "1d", 0.5, 0.5, 0.5]], "relaxed_in": "r²SCAN", "starting_structure": "a calculated one from the Alexandria database"}, "values": {"mean_charges_e": {"Y": 1.2, "Mg": -0.73, "Ir": -2.58}, "charges_of_unlike_sites_e": {"Y1": 0.92, "Y2": 1.47, "Mg1": -0.86, "Mg2": -0.67}, "mean_basin_volumes_Å3": {"Y": 20.7, "Mg": 28.7, "Ir": 35.0}}, "ground_state": {"method": "r²SCAN", "program": "our DFT code", "energy_above_hull_meV_per_atom": 54, "magnetic_order": "ferromagnetic"}, "notes_on_the_results": {"notes": ["The remaining notes are on the crystal's structure and ground state.", "DFT often gives a metal weak moments that the real one lacks, so this one's may not be real."]}, "run_times": {"this_property": ["Our DFT code, r²SCAN single point with Bader charges (8 atoms, 484 k-points, spin-polarised): 68 s on 4 vCPUs (AMD EPYC)."]}}